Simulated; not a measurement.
{"formula": "Hg2CdTe2S", "space_group": "Cmc2_1", "property": "refractive index and optical absorption", "method": {"name": "r²SCAN+rVV10 by independent particles, moved to HSE06's gap, without excitons, local fields, phonons or spin–orbit coupling", "program": "dft", "known_error": "In our tests on 54 crystals with direct gaps over 1.2 eV, it missed the refractive index measured below the gap by 3% on average, while Abbe numbers were about a quarter too high, and absorption near the edge was often only half the measured."}, "notes": ["The remaining notes are on the crystal's structure and ground state.", "The ground state's two gaps alone don't show whether spin–orbit coupling has inverted the bands.", "With spin–orbit coupling a gap in r²SCAN+rVV10 is usually too narrow, unless the bands are inverted, so it needn't be nearer the real one than the gap without."], "caution": "Some of these results are doubtful; see the notes after them.", "values": {"refractive_index_at_long_wavelengths": 3.04, "electronic_permittivity": 9.23, "refractive_index_at_589_nm": 3.15, "refractive_index_at_589_nm_by_polarisation": {"along a": 3.15, "along b": 3.14, "along c": 3.15}, "birefringence_at_long_wavelengths": 0.064, "birefringence_at_589_nm": 0.016, "abbe_number": null, "onset_of_direct_absorption_at_1_per_μm_eV": 0.72, "onset_above_band_gap_eV": 0.06, "onset_of_direct_absorption_at_10_per_μm_eV": 2.27, "direct_absorption_at_589_nm_per_μm": 8.8, "efficiency_of_an_ideal_solar_cell_0.5_μm_thick_by_direct_absorption_percent": 20.8}, "structure": {"cell": {"a": 13.361, "b": 7.68, "c": 7.307}, "sites": [["Hg", "8b", 0.1575, 0.1805, 0], ["Cd", "4a", 0, 0.3595, 0.4562], ["Te", "8b", 0.1608, 0.1709, 0.6125], ["S", "4a", 0, 0.3436, 0.1097]], "relaxed_in": "r²SCAN+rVV10", "starting_structure": "a calculated one from the Alexandria database"}, "ground_state": {"method": "r²SCAN+rVV10", "program": "dft", "energy_above_hull_meV_per_atom": 56, "magnetic_order": "none"}, "notes_on_the_results": {"notes": ["Every transition is moved up by 0.45 eV, which makes the least direct gap 0.66 eV, as in HSE06. That is also its band gap.", "The transition across r²SCAN+rVV10's least direct gap, at Γ, is allowed: its Kane energy 2|p|²/m is 6.59 eV, as a mean over polarisations (10 along a, 9.6 along b and 0.00 along c). That is summed over the 2 transitions within about 0.03 eV of the lowest. Another strong transition lies only 0.14 eV higher, and isn't counted.", "Some polarisation reaches 1 per μm at 0.68 eV, and at 0.83 eV all of them do, a spread of 0.15 eV. By axis, it is first reached at 0.68 eV along a, 0.71 eV along b and 0.83 eV along c.", "Up to 8 eV, the mean ε₂, smoothed, has peaks of 10 at 3.8 eV and 9.7 at 6.2 eV.", "Light of 589 nm lies above the direct gap, so the index there is the real part of a complex one, which we haven't tested and which can change fast with the wavelength. The mean index rises by 0.3476 from 656 to 486 nm, for an Abbe number of 6.2, which doesn't count, since the crystal absorbs at or near those wavelengths.", "Sunlight (AM1.5G) offers 61.1 mA/cm² above the band gap of 0.66 eV, of which a film 500 nm thick on a mirror, with no reflection at its front, absorbs 58.3. With only the radiative loss of a perfect absorber with that gap, a film's efficiency would be 20.8%. That is as uncertain as the absorption near the edge.", "The shift exceeds the gap that it corrects, so the strength of the absorption near the edge is uncertain. If p, d or f levels of Hg and Te form a band edge, spin–orbit coupling mixes them, which can shrink the spread between polarisations.", "Spin–orbit coupling, which is left out, narrows the least direct gap by 0.19 eV, and may move the onsets by as much. The absorption at 589 nm could then be much stronger.", "Spin–orbit coupling may invert these bands, which would make this spectrum's edge false.", "The onsets share the error of HSE06's gap. In our tests on 27 semiconductors to which it gave under 1 eV, HSE06 missed the measured gap by 0.2 eV on average.", "The remaining notes are on the crystal's structure and ground state.", "In r²SCAN+rVV10, a gap as narrow as this crystal's is often half the real one, or less."]}, "run_times": {"this_property": ["HSE06 single point (12 atoms, 48 k-points): 28 s on 16 vCPUs (AMD EPYC).", "HSE06 single point with band energies (12 atoms, 48 k-points, bands at 4 k-points): 52 s on 16 vCPUs (AMD EPYC 9R45).", "r²SCAN+rVV10 single point with independent-particle optics, 2 runs (12 atoms, 96 k-points): 62 s (1 k-point for the optics, 17 empty bands) and 32 min (66 empty bands) on 4 vCPUs (AMD EPYC).", "Together these used 2.5 vCPU-hours."]}}